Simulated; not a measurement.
{"series": "Rh adatoms on TiN(111), with different endings", "what_changes": "the surface's ending", "about": "These values are gathered from the members' own records, and the series may have further members that aren't given here. A pair of members is compared in the methods that have both. The methods disagree on it if two put it in opposite orders, each by more than any stated margin, and it's otherwise too close to tell if one is within that margin. Signs are counted likewise. A percentage is null where the mean size is within the margin. Agreement between methods doesn't show that they're right.", "quantities": [{"quantity": "adsorption energy, in eV", "methods_and_checks": ["Plane-wave PAW in the DFT code. Sites and paths were searched on a learned potential that was corrected to each member's first method, and were converged in every semilocal one, while any hybrid's values are single points. An adsorption energy is from the clean slab and the free atom, and is negative where the atom binds. Against 26 measured adsorption energies of metal atoms, nearly all on metals, r²SCAN+rVV10's median error is 26% (0.53 eV; always guessing the measured median gives 15%), and it binds too strongly in 21. That misses our mark of 10%."], "members": [{"member": "TiN(111), with a full layer of F in the places of the next N", "note": "Its own record lists a doubt, and the adatom is only metastable on the surface. A rearranged structure has an adsorption energy of -2.66 eV in r²SCAN+rVV10.", "r²SCAN+rVV10": -2.37, "rev-vdW-DF2": -2.639, "RPBE": -1.643}, {"member": "TiN(111), with a full layer of NH in the places of the next N", "note": "Its own record lists a doubt, and the adatom is only metastable on the surface. A rearranged structure has an adsorption energy of -3.80 eV in r²SCAN+rVV10. Its lowest site has opened a bond of the surface's caps.", "r²SCAN+rVV10": -2.888, "rev-vdW-DF2": -3.371, "RPBE": -2.199}, {"member": "TiN(111), with a full layer of O in the places of the next N", "r²SCAN+rVV10": -2.328, "rev-vdW-DF2": -2.785, "RPBE": -1.593}, {"member": "TiN(111), with a full layer of O in the places of the next N, and H on one O in three", "note": "Its own record lists a doubt, and the adatom is only metastable on the surface. A rearranged structure has an adsorption energy of -4.50 eV in r²SCAN+rVV10. Its lowest site has opened a bond of the surface's caps.", "r²SCAN+rVV10": -2.589, "rev-vdW-DF2": -2.923, "RPBE": -1.873}, {"member": "bare TiN(111), ending in Ti", "note": "Its own record lists a doubt.", "rev-vdW-DF2": -6.736, "r²SCAN+rVV10": -6.167, "RPBE": -5.748}], "agreement": {"margin": 0.02, "all methods": {"on_each_member's_sign": {"agree": 5, "disagree": 0}, "on_each_pair's_order": {"agree": 9, "disagree": 1}}, "rev-vdW-DF2 against r²SCAN+rVV10": {"on_each_member's_sign": {"agree": 5, "disagree": 0}, "on_each_pair's_order": {"agree": 9, "disagree": 1}, "mean_difference": -0.422, "mean_absolute_difference_as_percent_of_the_mean_size": 12.9, "mean_absolute_difference_in_changes_between_members_as_percent_of_their_mean_size": 9.1}, "RPBE against r²SCAN+rVV10": {"on_each_member's_sign": {"agree": 5, "disagree": 0}, "on_each_pair's_order": {"agree": 10, "disagree": 0}, "mean_difference": 0.657, "mean_absolute_difference_as_percent_of_the_mean_size": 20.1, "mean_absolute_difference_in_changes_between_members_as_percent_of_their_mean_size": 8.2}}}, {"quantity": "barrier for hopping, in the easiest direction, in eV", "methods_and_checks": ["Plane-wave PAW in the DFT code. Sites and paths were searched on a learned potential that was corrected to each member's first method, and were converged in every semilocal one, while any hybrid's values are single points. A barrier for hopping is the highest saddle on the lowest route that was found from the adatom's lowest site to a copy of it, less that site's energy. On flat faces, mostly of metals, r²SCAN+rVV10's barriers have a median error of 26% against 87 measurements, which misses our mark of 20%. Only 9 of them weren't on metals."], "members": [{"member": "TiN(111), with a full layer of O in the places of the next N", "r²SCAN+rVV10": 0.223, "rev-vdW-DF2": 0.367, "RPBE": 0.143}, {"member": "bare TiN(111), ending in Ti", "note": "Its own record lists a doubt.", "rev-vdW-DF2": 0.209, "r²SCAN+rVV10": 0.214, "RPBE": 0.2}], "agreement": {"margin": 0.02, "all methods": {"on_each_member's_sign": {"agree": 2, "disagree": 0}, "on_each_pair's_order": {"agree": 0, "disagree": 1}}, "rev-vdW-DF2 against r²SCAN+rVV10": {"on_each_member's_sign": {"agree": 2, "disagree": 0}, "on_each_pair's_order": {"agree": 0, "disagree": 0, "too_close_to_tell": 1}, "mean_difference": 0.0695, "mean_absolute_difference_as_percent_of_the_mean_size": 34.1, "mean_absolute_difference_in_changes_between_members_as_percent_of_their_mean_size": null}, "RPBE against r²SCAN+rVV10": {"on_each_member's_sign": {"agree": 2, "disagree": 0}, "on_each_pair's_order": {"agree": 0, "disagree": 0, "too_close_to_tell": 1}, "mean_difference": -0.047, "mean_absolute_difference_as_percent_of_the_mean_size": 21.5, "mean_absolute_difference_in_changes_between_members_as_percent_of_their_mean_size": null}}}]}